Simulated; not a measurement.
{"formula": "La2ScMg5", "space_group": "I4/mmm", "property": "magnetic moments under pressure", "method": {"name": "r²SCAN, from cells of slightly less and more volume with the shape and atoms relaxed, at 0 K", "program": "dft", "known_error": "In our tests of r²SCAN on three strongly magnetic metals, the net moment's fall with pressure was within 12% of the measured one in two of them, but three times too small in YFe₂, and in 29 crystals whose d ln m/d ln V was 1 or more, another meta-GGA found no magnetic order in half, and typically differed by a factor of two in the rest."}, "caution": "Some of these results are doubtful; see the notes after them.", "values": {"log_moment_slope_with_log_volume": null, "hydrostatic_bulk_modulus_GPa": 37.7}, "structure": {"cell": {"a": 5.083, "c": 16.622}, "sites": [["La", "4e", 0, 0, 0.2586], ["Sc", "2a", 0, 0, 0], ["Mg", "2b", 0, 0, 0.5], ["Mg", "8g", 0, 0.5, 0.1068]], "relaxed_in": "r²SCAN", "starting_structure": "a calculated one from the Alexandria database"}, "ground_state": {"method": "r²SCAN", "program": "dft", "energy_above_hull_meV_per_atom": 69, "magnetic_order": "ferromagnetic", "kind_of_order_is_decided_in_this_method": false}, "notes_on_the_results": {"notes": ["With 2% less and more volume (steps of 0.02 in ln V), and the shape and atoms relaxed, in the same magnetic order, the pressure changes by +0.78 and −0.73 GPa, which is a bulk modulus of 37.7 GPa. Each 1% of volume changes a by 0.41% and c by 0.17%.", "The integral of the spin density's size, which is 0.10 μB per atom, changes by −2.05% when squeezed and by +1.03% when stretched. Those make no single slope, as where the spin state changes. The squeezed side alone gives a d ln m/d ln V of 1.03 and the stretched side 0.51, and neither counts as a result.", "The remaining notes are on the crystal's structure and ground state.", "The magnetic order is undecided, since a rougher run with opposed spins, which are slight within the atomic spheres, ended near or below parallel spins and wasn't followed up. DFT often gives a metal weak moments that the real one lacks, so this one's may not be real."]}, "run_times": {"this_property": ["r²SCAN relaxation in a fixed cell, 5 runs (8 atoms, 392 k-points, spin-polarised): from 13 s (1 step) to 34 s (3 steps) on 16 vCPUs, summing to 1.8 min."]}}